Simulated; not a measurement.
{"material": "amorphous Si₀.₉Al₀.₁O₁.₆₇N₀.₁₉ on InP", "family": "amorphous insulators on silicon, germanium and other cubic channels", "design": {"channel": "InP", "host": "Si", "guest": "Al", "share": 0.1, "nitrogen": 0.1}, "what": "one cell of amorphous Si₀.₉Al₀.₁O₁.₆₇N₀.₁₉", "formula": "Al4N8O68Si37", "method": "Quenched from the melt with the learned potential PET-MAD, which also gave the vibrations, and relaxed with its cell in r²SCAN (our DFT code). The gap with vibrations is from one snapshot, so its difference from the gap at rest is noisy. A gap is at Γ. It passes over one filled level for every 20 anions, and up to as many empty ones that are spread over fewer than ten atoms. The optical permittivity is from r²SCAN in VASP.", "check_against_measurements": {"summary": "This method failed its check, against internal photoemission from one group on 12 channels and photoemission from seven groups on silicon. Between channels, a change in the insulator's conduction edge over the channel's valence edge was 0.68 eV off (root mean square), where 0.5 was allowed and predicting no change gives 0.70. A change of insulator was 0.69 eV off for electrons, against 0.64, and 0.87 for holes, against 0.92. Without silica, both were about twice as far off as predicting no change. Against internal photoemission, the conduction edges of insulators other than silica lay 0.5 eV too low on silicon, on average, and 0.5 eV too high on germanium. Barriers for holes were 0.7 eV too high on average, and Al₂O₃'s and HfO₂'s on silicon 0.9 to 2.3 eV too high. Nine of the alloy channels weren't compared, SiGe among them. The channel's gap, which the barrier for electrons subtracts, is unchecked, as are the density, the permittivity and the bonds.", "properties": {}}, "caveats": ["By our own rule, a cell is partly crystallised if its cations' strongest Bragg peak is over half a perfect crystal's. Glassy ones have 0.15 to 0.4 of it, and some lie between.", "The hybrid's gaps of these glasses can miss those of real films by about 2 eV either way. Silica's is 9.9 eV against a measured 8.9 (Afanas'ev and Stesmans, 2000)."], "quench_ps": 13.8, "partly_crystallised": false, "density_g_cm3": 2.352, "optical_permittivity_zz": 2.29, "gap_ev": {"r2scan": 5.313, "hse06": 6.32, "dielectric_dependent_pbe0": 8.895, "dielectric_dependent_pbe0_with_vibrations": 8.642}, "cations": {"Al": {"anions_around": 4.25, "median_bond_angstrom": 1.755}, "Si": {"anions_around": 3.946, "median_bond_angstrom": 1.629}}, "largest_force_left_ev_angstrom": 0.026, "structure_from_learned_potential": {"lattice_angstrom": [[11.867, 0.0, 0.0], [0.0, 11.867, 0.0], [0.0, 0.0, 11.867]], "sites_fractional": [["O", 0.3515, 0.4784, 0.0248], ["O", 0.0074, 0.6063, 0.899], ["O", 0.6485, 0.345, 0.5144], ["O", 0.3772, 0.4145, 0.3576], ["Si", 0.013, 0.0324, 0.3245], ["O", 0.4867, 0.2157, 0.3536], ["O", 0.5645, 0.0912, 0.788], ["Si", 0.1853, 0.8671, 0.2661], ["Si", 0.808, 0.4302, 0.028], ["Si", 0.1273, 0.6995, 0.6105], ["O", 0.0593, 0.204, 0.9914], ["Si", 0.8092, 0.8726, 0.8293], ["Si", 0.1066, 0.6205, 0.2124], ["O", 0.2278, 0.9346, 0.1523], ["Si", 0.0468, 0.5046, 0.9794], ["O", 0.8611, 0.7551, 0.1742], ["Si", 0.7033, 0.2877, 0.6281], ["Si", 0.5681, 0.4607, 0.7442], ["Si", 0.9389, 0.637, 0.7857], ["Si", 0.9425, 0.7948, 0.276], ["O", 0.7498, 0.5284, 0.5784], ["O", 0.7243, 0.9435, 0.7452], ["O", 0.1116, 0.4073, 0.9041], ["O", 0.6198, 0.7203, 0.9123], ["Si", 0.0407, 0.9485, 0.8779], ["Si", 0.7235, 0.6313, 0.8696], ["O", 0.772, 0.5497, 0.9653], ["N", 0.0818, 0.7654, 0.2371], ["O", 0.6399, 0.8661, 0.1212], ["O", 0.4022, 0.2995, 0.173], ["O", 0.4468, 0.6774, 0.7704], ["Al", 0.0522, 0.5334, 0.4381], ["O", 0.201, 0.3715, 0.226], ["O", 0.2424, 0.5848, 0.276], ["Si", 0.5731, 0.915, 0.5], ["N", 0.1363, 0.568, 0.0781], ["Si", 0.522, 0.7647, 0.8352], ["Si", 0.1748, 0.8694, 0.7588], ["N", 0.8226, 0.7252, 0.8175], ["O", 0.0934, 0.821, 0.8615], ["O", 0.4714, 0.4655, 0.8391], ["O", 0.1905, 0.098, 0.5932], ["O", 0.0226, 0.5536, 0.2916], ["O", 0.307, 0.1015, 0.4159], ["O", 0.2522, 0.2848, 0.0183], ["Si", 0.4793, 0.9982, 0.7399], ["O", 0.3292, 0.6849, 0.1089], ["O", 0.8854, 0.7519, 0.3994], ["O", 0.2353, 0.1523, 0.1854], ["O", 0.5299, 0.4972, 0.6184], ["N", 0.136, 0.9583, 0.3645], ["O", 0.5653, 0.463, 0.0455], ["Si", 0.4631, 0.4173, 0.9681], ["Si", 0.9936, 0.1098, 0.0669], ["O", 0.9243, 0.9402, 0.8091], ["O", 0.7064, 0.1505, 0.6348], ["Si", 0.466, 0.3339, 0.2895], ["N", 0.1418, 0.0045, 0.7902], ["O", 0.6278, 0.3375, 0.7339], ["O", 0.5734, 0.4085, 0.2594], ["O", 0.0239, 0.9911, 0.0043], ["Al", 0.7138, 0.7508, 0.1806], ["Si", 0.2481, 0.4461, 0.3322], ["O", 0.4628, 0.6594, 0.2912], ["Al", 0.3517, 0.1917, 0.9313], ["O", 0.2958, 0.7973, 0.305], ["O", 0.7581, 0.4365, 0.1533], ["O", 0.2692, 0.6308, 0.8981], ["N", 0.8994, 0.9372, 0.32], ["O", 0.8316, 0.3318, 0.6401], ["O", 0.1122, 0.6605, 0.4857], ["O", 0.5242, 0.9495, 0.6235], ["O", 0.8892, 0.5168, 0.7449], ["O", 0.6114, 0.5607, 0.4194], ["Si", 0.2693, 0.2793, 0.1549], ["Si", 0.1776, 0.0722, 0.4551], ["Si", 0.2243, 0.103, 0.7285], ["Si", 0.7933, 0.8587, 0.3959], ["N", 0.6525, 0.0965, 0.0359], ["O", 0.1683, 0.4422, 0.436], ["Si", 0.3095, 0.044, 0.1393], ["Si", 0.6318, 0.4875, 0.1643], ["O", 0.715, 0.9212, 0.4896], ["Si", 0.6323, 0.4841, 0.5245], ["O", 0.5335, 0.7885, 0.4819], ["Si", 0.307, 0.6825, 0.7803], ["O", 0.0527, 0.1302, 0.4193], ["O", 0.5187, 0.008, 0.4165], ["O", 0.8651, 0.1439, 0.0545], ["Si", 0.7553, 0.177, 0.9792], ["Si", 0.6981, 0.0811, 0.7533], ["O", 0.3471, 0.0684, 0.0113], ["Si", 0.344, 0.6857, 0.2461], ["O", 0.2347, 0.636, 0.6767], ["N", 0.2321, 0.2136, 0.8218], ["O", 0.7583, 0.3158, 0.9718], ["O", 0.1515, 0.8343, 0.629], ["O", 0.776, 0.1404, 0.8465], ["O", 0.9435, 0.4372, 0.0362], ["O", 0.4993, 0.8938, 0.8345], ["Si", 0.1502, 0.2775, 0.9216], ["O", 0.6898, 0.7889, 0.3252], ["O", 0.9597, 0.4797, 0.5321], ["O", 0.2977, 0.8191, 0.7868], ["Si", 0.2725, 0.5889, 0.0274], ["O", 0.6577, 0.5576, 0.78], ["Si", 0.6815, 0.9642, 0.0417], ["Al", 0.5751, 0.6937, 0.3783], ["O", 0.6466, 0.6212, 0.1801], ["O", 0.3555, 0.0512, 0.737], ["O", 0.0146, 0.6838, 0.6858], ["Si", 0.8625, 0.4641, 0.6202], ["O", 0.4134, 0.0374, 0.2286], ["O", 0.7668, 0.9014, 0.9558], ["O", 0.4607, 0.2841, 0.9489], ["O", 0.0178, 0.0921, 0.1996], ["Si", 0.4304, 0.09, 0.3542]]}, "structure_after_r2scan": {"lattice_angstrom": [[12.158, -0.007, 0.0], [-0.007, 11.598, -0.075], [0.0, -0.075, 11.753]], "sites_fractional": [["O", 0.3541, 0.4816, 0.0209], ["O", 0.0059, 0.6119, 0.9035], ["O", 0.6579, 0.3429, 0.5074], ["O", 0.3769, 0.4143, 0.36], ["Si", 0.0112, 0.0373, 0.3268], ["O", 0.4829, 0.2118, 0.3542], ["O", 0.5649, 0.0936, 0.7821], ["Si", 0.1805, 0.8646, 0.2692], ["Si", 0.8083, 0.4399, 0.0316], ["Si", 0.1294, 0.6955, 0.6103], ["O", 0.0608, 0.2064, 0.9926], ["Si", 0.8146, 0.8763, 0.8264], ["Si", 0.1065, 0.6155, 0.218], ["O", 0.223, 0.9262, 0.1514], ["Si", 0.0449, 0.5087, 0.9833], ["O", 0.8627, 0.7506, 0.1765], ["Si", 0.7061, 0.2829, 0.6224], ["Si", 0.5743, 0.459, 0.7407], ["Si", 0.9422, 0.6372, 0.7862], ["Si", 0.9403, 0.7925, 0.2819], ["O", 0.759, 0.528, 0.5769], ["O", 0.7238, 0.9406, 0.7458], ["O", 0.1076, 0.4105, 0.9055], ["O", 0.6253, 0.7283, 0.902], ["Si", 0.0404, 0.9514, 0.8729], ["Si", 0.728, 0.6357, 0.8665], ["O", 0.7721, 0.5629, 0.9723], ["N", 0.0773, 0.7617, 0.2444], ["O", 0.6468, 0.8646, 0.1139], ["O", 0.3964, 0.2945, 0.1735], ["O", 0.4437, 0.6782, 0.776], ["Al", 0.0548, 0.5223, 0.4411], ["O", 0.201, 0.3686, 0.2321], ["O", 0.24, 0.5828, 0.2814], ["Si", 0.5711, 0.909, 0.4999], ["N", 0.1384, 0.5669, 0.0806], ["Si", 0.5213, 0.769, 0.8353], ["Si", 0.1748, 0.8708, 0.7571], ["N", 0.8275, 0.7267, 0.813], ["O", 0.0923, 0.8212, 0.857], ["O", 0.4777, 0.4647, 0.8343], ["O", 0.1906, 0.1026, 0.5926], ["O", 0.0264, 0.541, 0.2937], ["O", 0.3039, 0.1024, 0.4155], ["O", 0.2495, 0.2873, 0.0209], ["Si", 0.4764, 0.0001, 0.7398], ["O", 0.3254, 0.687, 0.1144], ["O", 0.8785, 0.7506, 0.4036], ["O", 0.2306, 0.1469, 0.1868], ["O", 0.5432, 0.5006, 0.6136], ["N", 0.1319, 0.9616, 0.3648], ["O", 0.5637, 0.467, 0.0434], ["Si", 0.4634, 0.419, 0.9646], ["Si", 0.9919, 0.1122, 0.0656], ["O", 0.9268, 0.9451, 0.8018], ["O", 0.706, 0.143, 0.627], ["Si", 0.4619, 0.331, 0.289], ["N", 0.1426, 0.0087, 0.7894], ["O", 0.6297, 0.3322, 0.728], ["O", 0.5676, 0.4042, 0.2555], ["O", 0.0217, 0.9906, 0.0021], ["Al", 0.7191, 0.7513, 0.1785], ["Si", 0.2497, 0.4439, 0.339], ["O", 0.4547, 0.6519, 0.2966], ["Al", 0.3463, 0.1917, 0.9314], ["O", 0.2895, 0.7978, 0.3133], ["O", 0.7526, 0.4438, 0.1557], ["O", 0.2657, 0.6345, 0.8994], ["N", 0.9002, 0.9395, 0.3268], ["O", 0.8317, 0.3251, 0.6406], ["O", 0.1116, 0.6548, 0.4845], ["O", 0.5205, 0.9374, 0.6268], ["O", 0.8929, 0.5128, 0.7479], ["O", 0.626, 0.5583, 0.4109], ["Si", 0.2664, 0.2757, 0.1577], ["Si", 0.176, 0.077, 0.454], ["Si", 0.2252, 0.1073, 0.7277], ["Si", 0.7909, 0.8623, 0.3983], ["N", 0.6584, 0.102, 0.035], ["O", 0.173, 0.4356, 0.4445], ["Si", 0.3039, 0.0371, 0.1388], ["Si", 0.6265, 0.4885, 0.1653], ["O", 0.7099, 0.9228, 0.4925], ["Si", 0.6441, 0.4852, 0.5198], ["O", 0.5388, 0.7793, 0.474], ["Si", 0.3068, 0.684, 0.781], ["O", 0.0547, 0.1388, 0.4202], ["O", 0.5106, 0.0033, 0.4207], ["O", 0.868, 0.1498, 0.0475], ["Si", 0.7581, 0.1826, 0.9756], ["Si", 0.6952, 0.0801, 0.7495], ["O", 0.3408, 0.0655, 0.0107], ["Si", 0.34, 0.6852, 0.2527], ["O", 0.2365, 0.6341, 0.6759], ["N", 0.2321, 0.2198, 0.8219], ["O", 0.7618, 0.3245, 0.9696], ["O", 0.1522, 0.8339, 0.6259], ["O", 0.7724, 0.1451, 0.8407], ["O", 0.9409, 0.4464, 0.0427], ["O", 0.4917, 0.8994, 0.8409], ["Si", 0.15, 0.2803, 0.9231], ["O", 0.692, 0.7963, 0.3208], ["O", 0.9637, 0.4684, 0.5346], ["O", 0.2959, 0.8234, 0.7854], ["Si", 0.2713, 0.5903, 0.0287], ["O", 0.6659, 0.5517, 0.7819], ["Si", 0.6893, 0.9678, 0.0395], ["Al", 0.5797, 0.688, 0.362], ["O", 0.6375, 0.6267, 0.191], ["O", 0.3558, 0.0567, 0.7368], ["O", 0.0194, 0.6781, 0.6855], ["Si", 0.8661, 0.459, 0.6215], ["O", 0.4059, 0.0294, 0.2289], ["O", 0.7791, 0.9071, 0.9564], ["O", 0.4558, 0.2826, 0.9474], ["O", 0.0125, 0.0954, 0.2], ["Si", 0.4248, 0.0848, 0.3556]]}, "run_times": ["r²SCAN and HSE06 on the channel's crystal in our DFT code (8 atoms): 28 s on 16 vCPUs (AMD EPYC).", "melt, quench and vibrations of the glass with PET-MAD, 6 runs (117 atoms): 2,857 to 3,039 s each on 4 vCPUs (AMD EPYC).", "r²SCAN relaxation of the glass in our DFT code, 6 runs (117 atoms): 100 to 266 s each on 16 vCPUs (AMD EPYC, Intel Xeon).", "levels of the glass in our DFT code, once with HSE06 and twice with dielectric-dependent PBE0, 6 runs (117 atoms): 205 to 927 s each on 16 vCPUs (AMD EPYC, Intel Xeon).", "melt and quench of the insulator on the channel with PET-MAD, 10 runs (265 atoms): 880 to 2,311 s each on 16 vCPUs (AMD EPYC, Intel Xeon).", "r²SCAN relaxation of the stack in our DFT code, 10 runs (265 atoms): 203 to 427 s each on 16 vCPUs (AMD EPYC, Intel Xeon)."]}